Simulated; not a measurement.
{"material": "amorphous Hf₂Si₂O₅N₂", "defect": "B in place of Si", "method": "These results are calculated by density functional theory, in the hybrid HSE06 unless a key names another functional. The film is modelled by 6 periodic cells, with no surface, which were chosen from 12 for a low energy, a wide gap and few dangling bonds. First the learned potential PET-MAD-S 1.6 quenched them from the melt at about 70 K/ps, with springs to keep hot anions from pairing. r²SCAN then aged each by keeping whichever of over 100 local disturbances lowered it, and r²SCAN+rVV10 relaxed it to zero stress. Plain r²SCAN then relaxed its atoms once more. Each site is a random Si atom of a cell. The film only relaxes about the defect, and isn't melted or annealed with it, so an impurity that was there during growth may be bonded otherwise. Our plane-wave PAW DFT code relaxed each charge at fixed volume and spin, first in r²SCAN (500 eV) from distorted starts and from the neighbouring charges' structures, and then in HSE06 (450 eV) from the best of those, at Γ. Spin–orbit coupling and zero-point motion are left out. Charged cells have Kumagai and Oba's correction, and vertical levels that of Gake et al., both in our own code, with the film's dielectric constants from perturbation theory in r²SCAN, at Γ in one to three of its cells.", "known_error": "In our tests, mostly on vacancies, H and main-group guests in oxides and nitrides, a site's thermodynamic level in HSE06 moved by 0.05 eV in VASP at the same structures (root mean square), by 0.2 in a cell four times as large, and by 0.2 with 60% more starts, which moved a mean of six sites by 0.1. Most hardly moved, and a few by 1 eV or more. Those starts moved HSE06's vertical levels by 0.4 eV, and formation energies in both HSE06 and r²SCAN by 0.2, apart from two sites in Si₃N₄. Where we compared them, HSE06's gaps of such cells lay from about 1.5 eV under measured ones (SiO₂ and AlN) to about 1 over (Nb₂O₅), so whether a level near an edge is in a real film's gap isn't settled.", "check_against_measurements": "We found no measured level of an identified defect in an amorphous nitride. In HSE06, eleven vertical levels in amorphous oxides were 0.9 eV from measured absorption, photoemission and detrapping energies (root mean square), which misses our bar of 0.6, though an absorption also has the attraction that these leave out. The error in a change was 1.2 eV, against 2.1 for predicting none. HSE06's thermodynamic levels in two silicate glasses failed against redox potentials in melts: under 80% of pairs were in order, and changes were worse than predicting none. A melt compensates each charge and these cells don't, and the errors follow the defect's charge, by about 1 eV for each unit.", "definitions": "A level is the Fermi level at which two relaxed charges are equal in energy, whatever barrier lies between them. A vertical level keeps the atoms of its first charge, and has no attraction between electron and hole. Each method's edges are its own highest filled and lowest empty levels of the same cell with nothing added. They can be tail states, and they and the film's own traps can lie on the miscoordinated atoms that a fast quench leaves. U is the level at which a charge gains an electron less that at which it loses one. It is given only at sites where every carrier is on or beside the defect, and the spin on the B changes in both steps with no bond between anions made or broken, so its mean needn't be the difference of the mean levels. A carrier counts as spread if under about half of it lies in a sphere of 15 atoms' volume. So small a cell can't hold a shallow, hydrogen-like state. A state with no unpaired electron is spin-restricted. Each method has its own state of each charge, which is the lowest that it found, except that one with a spread carrier has to be 0.7 eV lower to count, and one with a carrier trapped elsewhere 0.5 eV. Charges that weren't tried can be lower, as the film itself can trap further carriers. A bond is any contact within 0.45 Å of the covalent radii's sum that no third atom bridges at over 80°. Formation energies have the Fermi level at the method's own valence edge, and exchange atoms with α-rhombohedral B and Si. They leave out what the glass itself gained, where undoing the defect shows a gain. If the B held all the change, its formal valence would be the charge plus 4.", "charges_tried": ["0", "−1"], "sites": 6, "levels": [{"charges": "0/−1", "above_valence_edge_in_hse06_ev": {"mean": 0.99, "standard_deviation": 0.32, "sites": 6}, "below_conduction_edge_in_hse06_ev": {"mean": 3.4, "standard_deviation": 0.44, "sites": 6}, "above_valence_edge_by_site_in_hse06_ev": [0.77, 0.85, 1.19, 1.53, 0.72, 0.86], "above_valence_edge_where_all_carriers_are_on_or_beside_the_defect_in_hse06_ev": {"mean": 0.94, "standard_deviation": 0.33, "sites": 5}, "above_valence_edge_in_r2scan_ev": {"mean": 0.41, "standard_deviation": 0.31, "sites": 6}, "notes_on_hse06": ["At 5 of the 6 sites the spin changes on the atoms beside the B, and hardly on the B itself.", "At 1 of the 6 sites a carrier lies mainly on the film's atoms beyond the defect's first neighbours at charge 0, in a trap that the film has anyway or that the defect made."]}], "vertical_levels": [{"from_charge": "0", "to_charge": "−1", "above_valence_edge_in_hse06_ev": {"mean": 2.27, "standard_deviation": 0.27, "sites": 5}, "below_conduction_edge_in_hse06_ev": {"mean": 2.13, "standard_deviation": 0.41, "sites": 5}, "above_valence_edge_by_site_in_hse06_ev": [1.99, 2.06, null, 2.64, 2.19, 2.46], "notes_on_hse06": ["At 1 of the 6 sites there is no value, as a carrier lay away from the defect, the orbital nearest the gap wasn't the defect's, the changed state wasn't found on it, or a calculation failed. The mean leaves such sites out."]}, {"from_charge": "−1", "to_charge": "0", "above_valence_edge_in_hse06_ev": {"mean": 0.01, "standard_deviation": 0.22, "sites": 2}, "below_conduction_edge_in_hse06_ev": {"mean": 4.24, "standard_deviation": 0.13, "sites": 2}, "above_valence_edge_by_site_in_hse06_ev": [null, -0.15, null, 0.16, null, null], "notes_on_hse06": ["At 4 of the 6 sites there is no value, as a carrier lay away from the defect, the orbital nearest the gap wasn't the defect's, the changed state wasn't found on it, or a calculation failed. The mean leaves such sites out.", "At 1 of the 6 sites it lies within the valence band."]}], "states_in_hse06": [{"charge": "0", "sites_by_where_its_carriers_lie": {"on or beside the defect": 5, "some trapped elsewhere in the film": 1}, "sites_where_it_is_the_lowest_of_the_charges_tried_somewhere_in_the_gap": 6, "sites_by_unpaired_electrons": {"1": 6}, "sites_by_element_with_most_spin": {"N": 6}, "the_guests_spin_and_bonds_are_of": "the 5 of these sites with no carrier elsewhere", "spin_on_the_added_B_where_the_state_has_unpaired_electrons": {"mean": -0.01, "standard_deviation": 0.01, "sites": 5}, "bonds_of_the_added_B": {"O": {"mean_number": 1.8, "mean_length_angstrom": 1.42}, "N": {"mean_number": 1.6, "mean_length_angstrom": 1.51}}, "formation_energy_in_r2scan_ev": {"mean": 2.79, "standard_deviation": 0.46, "sites": 6}}, {"charge": "−1", "sites_where_it_is_the_lowest_of_the_charges_tried_somewhere_in_the_gap": 6, "sites_by_unpaired_electrons": {"0": 6}, "bonds_of_the_added_B": {"O": {"mean_number": 1.8, "mean_length_angstrom": 1.44}, "N": {"mean_number": 1.5, "mean_length_angstrom": 1.49}}, "formation_energy_in_r2scan_ev": {"mean": 3.2, "standard_deviation": 0.44, "sites": 6}}], "film": {"cells": 6, "atoms_in_a_cell": {"Hf": 20, "N": 20, "O": 50, "Si": 20}, "atoms_of_all_its_cells_by_number_of_bonds_in_r2scan": {"Hf": {"4": 2, "5": 24, "6": 61, "7": 29, "8": 3, "9": 1}, "N": {"3": 69, "4": 50, "5": 1}, "O": {"2": 114, "3": 172, "4": 14}, "Si": {"4": 116, "5": 4}}, "density_in_r2scan_rvv10_g_per_cm3": 6.23, "static_dielectric_constant_in_r2scan": 11.96, "electronic_dielectric_constant_in_r2scan": 3.82, "gap_in_hse06_ev": 4.39, "gap_in_r2scan_ev": 3.43, "cells_found_to_trap_one_hole_stably_with_nothing_added_in_hse06": "6 of 6", "level_of_that_hole_above_valence_edge_in_hse06_ev": {"mean": 0.72, "standard_deviation": 0.17, "sites": 6}, "cells_found_to_trap_one_electron_stably_with_nothing_added_in_hse06": "6 of 6", "level_of_that_electron_above_valence_edge_in_hse06_ev": {"mean": 3.81, "standard_deviation": 0.25, "sites": 6}}, "run_times": ["a batch of r²SCAN relaxations in our DFT code, 51 runs (110 atoms): 11 to 654 s each on 16 vCPUs (AMD EPYC).", "a batch of HSE06 relaxations in our DFT code, 25 runs (110 atoms): 49 to 927 s each on 16 vCPUs (AMD EPYC).", "a batch of HSE06 single points in our DFT code, 5 runs (110 atoms): 43 to 172 s each on 16 vCPUs (AMD EPYC)."]}